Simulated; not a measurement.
{"formula": "Ag2Au", "space_group": "I4/mmm", "property": "electric field gradients and quadrupole couplings", "method": {"name": "r²SCAN", "program": "dft", "known_error": "These runs use's own PAW data, which differ from the ground state's."}, "notes": ["The gradients are for atoms at rest. Vzz is the tensor's principal value of largest size. A coupling is the size of eQVzz/h, for the isotope's tabulated quadrupole moment Q (Stone, IAEA, INDC(NDS)-0833, 2021).", "Spin–orbit coupling is left out, which can move the gradients at and beside Au. In our tests it moved some heavy elements' by next to nothing, and Bi's in Bi₂Se₃ by over half."], "caution": "Some of these results are doubtful; see the notes after them.", "values": {"sites": {"Ag": {"Vzz_1e21_V_per_m2": -1.02, "asymmetry": 0.0}, "Au": {"Vzz_1e21_V_per_m2": 5.06, "asymmetry": 0.0, "Vzz_axis": "along c", "isotope": "197Au", "quadrupole_coupling_size_MHz": 66.9, "highest_NQR_line_MHz": 33.4}}}, "structure": {"cell": {"a": 2.894, "c": 12.417}, "sites": [["Ag", "4e", 0, 0, 0.3327], ["Au", "2a", 0, 0, 0]], "relaxed_in": "r²SCAN", "starting_structure": "a calculated one from the Alexandria database"}, "ground_state": {"method": "r²SCAN", "program": "dft", "energy_above_hull_meV_per_atom": 12, "magnetic_order": "none"}, "notes_on_the_results": {"notes": ["At Au, a coarser mesh of k-points changes the gradient by 5%.", "By Löwdin's projections in the DFT code, Au's d orbitals hold 9.79 electrons, and dxy + dx²−y² − (dxz + dyz)/2 − dz² is −0.01, with z along the axis of Vzz. These counts move charge from anions to cations, so they compare only between sites with like neighbours, and to about 0.03 electron. A positive imbalance makes Vzz more positive, but uneven p orbitals, which aren't counted, often outweigh it.", "The gradient at Au is less sure than the known error says. Those of linear gold(I) were 11 to 38% too small, and those of square-planar gold(III) up to 1.9 mm/s off, most of all where the measured one is near zero.", "At Ag, a coarser mesh of k-points may change the gradient by up to a quarter, or by 0.04 × 10²¹ V/m² where it is small.", "The remaining notes are on the crystal's structure and ground state.", "Another structure of this formula, one from Alexandria in space group Immm, lies 11 meV per atom below the crystal."]}, "run_times": {"this_property": ["r²SCAN single point with electric field gradients (3 atoms, 19,773 k-points): 71 s on 4 vCPUs (Intel Xeon).", "r²SCAN single point with electric field gradients on a coarser k-mesh as a check (3 atoms, 8,000 k-points): 55 s on 4 vCPUs (Intel Xeon).", "r²SCAN single point (3 atoms, 4,096 k-points): 25 s on 4 vCPUs (Intel Xeon).", "Together these used 10 vCPU-minutes."]}}